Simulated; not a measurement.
{"formula": "Ca3Ag2Au4", "space_group": "C2/m", "property": "plasma frequency and Fermi velocity", "method": {"name": "r²SCAN", "program": "The DFT code and BoltzTraP2 26.3.1", "known_error": "In our tests on 28 metals, its plasma frequencies missed the measured ones by 13% in the median and were mostly too high, most of all in the magnets Fe and FeSn, at 1.7 and 2.6 times the measured."}, "notes": ["BoltzTraP2 interpolated the bands from 6171 irreducible k-points. The sums over the Fermi surface are at 300 K, without spin–orbit coupling. The plasma frequency is Drude's, unscreened. All electrons are taken to have one mean free path λ, which isn't calculated. Correlations that make electrons heavier are left out."], "structure": {"cell": {"a": 10.848, "b": 4.677, "c": 8.906, "beta": 115.15}, "sites": [["Ca", "2a", 0, 0, 0], ["Ca", "4i", 0.3509, 0, 0.3148], ["Ag", "4i", 0.3508, 0, 0.6847], ["Au", "4i", 0.0737, 0, 0.4063], ["Au", "4i", 0.2793, 0, 0.941]], "relaxed_in": "r²SCAN", "starting_structure": "a calculated one from the Alexandria database"}, "values": {"plasma_frequency_eV": 4.91, "rms_fermi_velocity_1e5_m_per_s": 8.04, "resistivity_times_mean_free_path_1e-16_ohm_m2": 17.0, "lowest_plasma_frequency_eV": 4.04, "highest_plasma_frequency_eV": 5.48, "resistivity_times_mean_free_path_along_best_axis_1e-16_ohm_m2": 13.6, "resistivity_times_mean_free_path_along_worst_axis_1e-16_ohm_m2": 24.6}, "ground_state": {"method": "r²SCAN", "program": "dft", "energy_above_hull_meV_per_atom": 31, "magnetic_order": "none"}, "notes_on_the_results": {"notes": ["The plasma frequency is 5.48 eV along b, 5.09 at 4° from [10−1] and 4.04 at 9° from [101], with a root mean square of 4.91. On their own k-mesh, these sums have 0.32 states per eV and atom at the Fermi level.", "The resistivity times λ is 13.6 × 10⁻¹⁶ Ω m² along b, 16.0 at 4° from [10−1] and 24.6 at 9° from [101], with a harmonic mean of 17.0."]}, "run_times": {"this_property": ["r²SCAN single point with band energies, 15 runs (9 atoms, 240 k-points): from 14 s to 75 s (both of those: bands at 320 k-points) on 16 vCPUs, summing to 11 min.", "BoltzTraP2, band interpolation and Boltzmann transport, 4 runs (9 atoms, 5 bands): from 9 s (116 irreducible k-points) to 20 s (2,017 irreducible k-points) on 4 vCPUs (Intel Xeon), summing to 47 s.", "BoltzTraP2, band interpolation and Boltzmann transport (9 atoms, 5 bands, 6,171 irreducible k-points): 1.8 min on 32 vCPUs (AMD EPYC).", "Together these used 4.0 vCPU-hours."]}}